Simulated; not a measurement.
{"material": "amorphous SiO₂/largely crystalline HfO₂ with an oxide layer of Al, at 10.9×10¹⁴ cations/cm²", "family": "thinner and thicker dipole layers between amorphous silica and largely crystalline hafnia", "design": {"dopant": "Al", "codopant": null, "share": 50, "cations": 12}, "added_cations_1e14_per_cm2": {"Al": 10.88}, "method": "Learned potentials made this structure. NEP89 quenched the two films, and PET-MAD relaxed them, and then, with every mass set to 25 u, melted the middle of the stack at 5000 K, held it at 3200 K for 4.5 ps, cooled it to 1400 K in 9 ps and then to 100 K, and relaxed it. r²SCAN at 500 eV (PAW, Γ point, dipole correction) then relaxed it for up to 12 steps, towards 0.12 eV/Å. Atoms tagged 0 stayed where the potentials put them, and those tagged 2 moved as one body. The undoped stacks' and crystalline oxides' values were calculated beforehand in the DFT code, with the same PAW files. A threshold shift is the vacuum step of a blank, which is the same stack with a layer of HfO₂, less this stack's. The blank's layer has as many cations as this one. What HSE06 adds to the blank is taken from a blank with eight. No cell was tested for whether bonds still join the silica to the hafnia.", "check_against_measurements": "At this dose the method failed its check. With La, Al and Y, mean shifts from the blank were 0.37 V off, where predicting no shift gives 0.29, though the three came out in the measured order. From the stack with no layer, which wasn't the check's zero, they were 0.20 V off. The measured values were interpolated or scaled from other doses, and the other elements and quantities are unchecked at this one. Measured with Al alone, in other stacks: +40 mV for each 10¹⁴/cm² (Suarez-Segovia et al., IEEE Electron Device Letters), and +0.12 V for 0.56 nm of its oxide (Zheng et al., IEEE Transactions on Electron Devices, 2022).", "limits": "There is no silicon channel, gate metal or fixed charge, and the layer was put at the interface by hand. The potentials have no explicit long-range electrostatics. PET-MAD's energies favour large dipoles more than r²SCAN's do, so it probably exaggerates differences between layers. The slab's free faces can set its gap. The melt's height is fixed by an assumed volume for each oxide, which the added thickness mostly repeats.", "note": "This is one small glass. Its step scatters from glass to glass by 0.6 to 1.2 V, depending on the layer, so only the mean of many is a prediction. A state's shares are as the DFT code divides it among the atoms, and another division would give other shares.", "zero_of_the_shifts": "The blank only adds HfO₂ to HfO₂, which should shift nothing, yet its vacuum step lies 0.41 ± 0.05 V from that of the stack with no layer, for an unknown cause. So the zero of these shifts is unsure by about that much, and those from the blank were mostly more negative than the measured ones.", "threshold_shift_of_all_cells_V": {"mean": 0.295, "standard_error": 0.088, "cells": 125, "mean_from_the_stack_with_no_layer": 0.718}, "r2SCAN": {"vacuum_step_hafnia_less_silica_eV": -1.259, "slab_gap_eV": 4.549, "highest_filled_state_shares": {"Si": 0.0, "O": 0.95, "Hf": 0.04, "Al": 0.01}, "lowest_empty_state_shares": {"Si": 0.0, "O": 0.4, "Hf": 0.6, "Al": 0.0}, "threshold_shift_V": -1.323, "largest_force_left_eV_per_angstrom": 0.052, "dopants": {"Al": {"effective_coordination_number": 4.06, "oxygen_bond_angstrom": 1.788, "share_of_its_oxygens_on_Si": 0.5, "share_of_its_oxygens_on_Hf": 0.38}}, "Si_O_Si_bridges": 40, "oxygens_on_one_Si": 16, "O_O_bonds": 0}, "structure_from_the_learned_potentials": {"cell_angstrom": [10.5, 10.5, 29.0], "elements": "Si O O O O O Si O O O O O Si Si O Si O O O Si O O O Si O Si Si Si O O Si Si O Si Si Si O O O Si Si O Si O O Si O O O O O Si O Si O O O O Si O Si O Si O O O O O O O O O O O O O O O Hf Hf O O O O O Hf Hf Hf Hf O O O O O O O Hf O Hf Hf O Hf O Hf Hf O O O O O Hf O O O O O O Hf O O O Hf O O Hf Hf O Hf O O Hf O Hf Hf O Hf O O O O O O Hf Hf O O O O O Al Al Al O O O O O Al O O O Al Al Al O Al O O Al Al Al O O Al", "tags": "110111110011111110000100100001110110001000001000001010101010001011100111111222121221212111212211212222212221112112122112121111122212212211122211111111111111111111111111111111", "positions_angstrom": [[0.44, 0.805, 11.113], [10.457, 5.018, 10.388], [5.498, 1.942, 7.575], [8.291, 8.823, 13.49], [9.836, 10.188, 11.381], [3.556, 8.048, 9.531], [2.514, 6.896, 9.167], [1.888, 0.496, 14.432], [8.62, 5.064, 6.475], [3.021, 6.167, 7.781], [3.461, 1.554, 12.206], [8.135, 4.506, 11.51], [4.846, 8.507, 10.363], [8.284, 9.592, 14.891], [0.985, 5.544, 12.772], [4.272, 7.49, 13.206], [9.178, 6.962, 11.609], [2.45, 4.68, 5.572], [6.457, 4.384, 7.804], [3.416, 8.642, 6.036], [3.221, 0.674, 7.215], [8.253, 5.842, 9.113], [1.993, 8.897, 6.832], [6.089, 3.212, 6.753], [6.485, 7.032, 18.278], [8.752, 9.887, 7.097], [2.376, 6.126, 6.267], [6.188, 8.374, 7.587], [5.011, 3.895, 5.749], [3.821, 1.642, 9.669], [1.329, 5.081, 11.274], [3.418, 0.638, 10.869], [9.232, 0.253, 5.798], [8.944, 5.605, 10.587], [7.69, 4.342, 13.082], [0.744, 7.982, 7.359], [3.233, 3.182, 7.568], [9.786, 8.64, 7.27], [1.053, 7.569, 8.889], [7.53, 5.58, 7.591], [8.826, 3.444, 6.376], [0.48, 1.343, 7.415], [0.002, 1.269, 5.856], [3.533, 9.895, 5.006], [2.392, 5.987, 10.465], [3.462, 3.5, 5.968], [7.404, 2.807, 5.905], [4.726, 8.61, 6.969], [8.807, 0.345, 8.417], [3.287, 2.171, 5.062], [9.86, 7.006, 15.036], [3.953, 1.818, 8.117], [0.804, 1.786, 12.384], [2.821, 0.724, 5.609], [2.177, 3.71, 11.401], [9.991, 2.781, 5.449], [4.554, 10.01, 10.892], [9.069, 2.975, 7.918], [8.928, 5.772, 15.46], [6.768, 6.92, 7.169], [9.789, 1.638, 8.476], [0.836, 6.633, 6.428], [2.236, 2.566, 12.514], [7.237, 9.408, 6.923], [1.882, 0.133, 10.67], [10.391, 1.799, 9.947], [7.48, 2.902, 13.785], [3.229, 7.18, 5.355], [1.272, 0.677, 5.095], [9.603, 4.875, 16.59], [6.933, 0.112, 14.671], [6.06, 8.478, 9.246], [0.385, 8.248, 13.088], [8.963, 5.472, 20.321], [8.97, 1.802, 20.334], [10.074, 5.392, 23.945], [2.017, 5.397, 23.984], [7.585, 3.649, 22.176], [1.589, 9.127, 14.529], [0.869, 0.142, 23.565], [0.998, 5.25, 20.11], [10.111, 3.641, 21.988], [2.018, 8.891, 23.984], [6.463, 3.731, 18.005], [4.819, 5.403, 23.926], [10.162, 0.138, 19.773], [3.449, 8.896, 22.45], [10.409, 3.499, 19.935], [2.475, 5.343, 18.657], [3.729, 8.87, 20.252], [4.82, 1.903, 23.928], [1.243, 6.916, 18.324], [10.111, 7.143, 21.988], [4.86, 7.148, 21.967], [1.037, 1.746, 19.96], [8.532, 0.077, 18.419], [8.702, 5.399, 22.472], [0.923, 9.02, 19.625], [8.702, 1.899, 22.472], [0.869, 7.144, 23.567], [7.587, 7.151, 22.177], [6.11, 0.151, 23.56], [4.819, 8.901, 23.924], [2.425, 8.646, 18.278], [0.871, 3.643, 23.567], [2.331, 0.143, 22.166], [4.859, 3.646, 21.971], [0.386, 2.492, 15.745], [9.684, 10.262, 15.317], [3.699, 5.389, 20.312], [6.112, 3.65, 23.559], [8.882, 3.559, 18.631], [6.271, 5.34, 20.071], [7.259, 5.401, 23.989], [3.752, 1.994, 20.308], [2.334, 3.646, 22.169], [10.074, 8.9, 23.944], [7.728, 8.671, 18.467], [4.737, 4.904, 15.624], [2.021, 1.893, 23.984], [9.0, 7.081, 18.332], [6.112, 7.151, 23.556], [6.417, 5.27, 13.336], [3.746, 7.055, 18.308], [5.109, 7.191, 19.809], [7.75, 5.377, 18.65], [1.856, 8.768, 16.415], [3.45, 1.896, 22.452], [7.262, 1.902, 23.994], [7.583, 0.153, 22.178], [5.094, 3.631, 19.91], [7.259, 8.902, 23.99], [3.45, 5.398, 22.452], [4.805, 0.246, 19.849], [2.331, 7.146, 22.165], [8.701, 8.902, 22.47], [8.952, 8.813, 20.264], [6.188, 9.065, 19.715], [6.31, 2.014, 20.165], [4.858, 0.149, 21.971], [10.079, 1.893, 23.94], [10.11, 0.14, 21.985], [10.374, 7.091, 19.841], [7.593, 1.927, 18.616], [8.196, 1.839, 16.464], [3.217, 8.641, 13.511], [7.481, 8.826, 16.175], [7.375, 5.892, 15.91], [5.408, 2.199, 15.9], [9.446, 8.729, 12.178], [5.102, 3.686, 16.844], [10.203, 6.565, 13.324], [3.673, 6.041, 13.561], [3.971, 3.927, 18.18], [3.19, 0.2, 18.434], [2.561, 3.214, 14.029], [5.479, 7.669, 14.436], [3.12, 4.89, 14.741], [4.509, 9.843, 16.081], [8.977, 5.094, 13.894], [1.235, 3.545, 18.2], [5.866, 9.19, 15.357], [1.933, 1.654, 18.34], [0.602, 4.041, 16.585], [2.016, 4.939, 16.088], [7.004, 1.874, 15.126], [0.42, 0.768, 17.786], [2.922, 1.914, 16.733], [4.411, 0.855, 16.885], [1.998, 1.966, 15.253], [9.848, 1.156, 16.413], [4.999, 7.63, 11.74], [5.734, 0.835, 18.093], [5.968, 5.942, 14.847]]}, "structure_after_r2SCAN": {"cell_angstrom": [10.5, 10.5, 29.0], "elements": "Si O O O O O Si O O O O O Si Si O Si O O O Si O O O Si O Si Si Si O O Si Si O Si Si Si O O O Si Si O Si O O Si O O O O O Si O Si O O O O Si O Si O Si O O O O O O O O O O O O O O O Hf Hf O O O O O Hf Hf Hf Hf O O O O O O O Hf O Hf Hf O Hf O Hf Hf O O O O O Hf O O O O O O Hf O O O Hf O O Hf Hf O Hf O O Hf O Hf Hf O Hf O O O O O O Hf Hf O O O O O Al Al Al O O O O O Al O O O Al Al Al O Al O O Al Al Al O O Al", "tags": "110111110011111110000100100001110110001000001000001010101010001011100111111222121221212111212211212222212221112112122112121111122212212211122211111111111111111111111111111111", "positions_angstrom": [[0.491, 0.709, 11.028], [10.531, 4.87, 10.204], [5.498, 1.942, 7.575], [8.299, 8.616, 13.193], [9.923, 10.049, 11.247], [3.545, 8.06, 9.494], [2.51, 6.893, 9.159], [1.923, 0.29, 14.203], [8.62, 5.064, 6.475], [3.021, 6.167, 7.781], [3.513, 1.464, 12.151], [8.204, 4.292, 11.295], [4.869, 8.434, 10.313], [8.286, 9.358, 14.603], [0.963, 5.307, 12.648], [4.278, 7.262, 13.004], [9.228, 6.76, 11.464], [2.45, 4.68, 5.572], [6.457, 4.384, 7.804], [3.416, 8.642, 6.036], [3.221, 0.674, 7.215], [8.293, 5.817, 9.048], [1.993, 8.897, 6.832], [6.089, 3.212, 6.753], [6.442, 6.795, 17.948], [8.752, 9.887, 7.097], [2.376, 6.126, 6.267], [6.188, 8.374, 7.587], [5.011, 3.895, 5.749], [3.898, 1.558, 9.655], [1.37, 4.942, 11.139], [3.482, 0.539, 10.829], [9.232, 0.253, 5.798], [9.016, 5.433, 10.447], [7.714, 4.103, 12.847], [0.744, 7.982, 7.359], [3.233, 3.182, 7.568], [9.786, 8.64, 7.27], [1.046, 7.561, 8.891], [7.53, 5.58, 7.591], [8.826, 3.444, 6.376], [0.48, 1.343, 7.415], [0.002, 1.269, 5.856], [3.533, 9.895, 5.006], [2.41, 5.962, 10.444], [3.462, 3.5, 5.968], [7.404, 2.807, 5.905], [4.726, 8.61, 6.969], [8.807, 0.345, 8.417], [3.287, 2.171, 5.062], [9.757, 6.831, 14.807], [3.953, 1.818, 8.117], [0.838, 1.703, 12.289], [2.821, 0.724, 5.609], [2.248, 3.583, 11.214], [9.991, 2.781, 5.449], [4.612, 9.91, 10.917], [9.069, 2.975, 7.918], [8.904, 5.547, 15.232], [6.768, 6.92, 7.169], [9.789, 1.638, 8.476], [0.836, 6.633, 6.428], [2.271, 2.474, 12.363], [7.237, 9.408, 6.923], [1.944, 0.058, 10.591], [10.42, 1.762, 9.932], [7.492, 2.639, 13.476], [3.229, 7.18, 5.355], [1.272, 0.677, 5.095], [9.618, 4.671, 16.346], [6.921, -0.137, 14.37], [6.089, 8.457, 9.228], [0.42, 8.024, 12.878], [8.91, 5.214, 19.955], [8.905, 1.535, 19.976], [10.014, 5.131, 23.583], [1.957, 5.137, 23.622], [7.525, 3.389, 21.814], [1.626, 8.93, 14.279], [0.809, -0.119, 23.203], [0.942, 4.998, 19.761], [10.051, 3.381, 21.626], [1.958, 8.63, 23.623], [6.428, 3.442, 17.66], [4.759, 5.143, 23.564], [10.134, -0.11, 19.431], [3.389, 8.636, 22.088], [10.359, 3.25, 19.592], [2.429, 5.102, 18.311], [3.676, 8.6, 19.899], [4.76, 1.642, 23.566], [1.201, 6.683, 18.013], [10.051, 6.883, 21.626], [4.8, 6.888, 21.606], [0.986, 1.489, 19.68], [8.532, -0.178, 18.036], [8.642, 5.139, 22.11], [0.872, 8.767, 19.326], [8.642, 1.639, 22.11], [0.809, 6.884, 23.205], [7.527, 6.891, 21.815], [6.05, -0.109, 23.198], [4.759, 8.64, 23.562], [2.388, 8.387, 17.999], [0.811, 3.382, 23.205], [2.271, -0.117, 21.805], [4.799, 3.386, 21.61], [0.369, 2.27, 15.464], [9.683, 10.034, 15.023], [3.656, 5.141, 19.965], [6.052, 3.39, 23.198], [8.841, 3.296, 18.285], [6.227, 5.077, 19.706], [7.199, 5.14, 23.627], [3.665, 1.745, 19.9], [2.274, 3.386, 21.808], [10.014, 8.639, 23.582], [7.686, 8.434, 18.149], [4.719, 4.666, 15.361], [1.961, 1.632, 23.622], [8.951, 6.84, 17.977], [6.052, 6.89, 23.195], [6.44, 5.03, 13.103], [3.709, 6.801, 17.955], [5.062, 6.924, 19.458], [7.701, 5.124, 18.282], [1.833, 8.5, 16.129], [3.39, 1.635, 22.091], [7.202, 1.642, 23.632], [7.523, -0.108, 21.816], [5.05, 3.377, 19.563], [7.199, 8.642, 23.628], [3.39, 5.138, 22.09], [4.778, -0.017, 19.498], [2.271, 6.886, 21.803], [8.641, 8.641, 22.109], [8.888, 8.561, 19.913], [6.135, 8.819, 19.387], [6.239, 1.736, 19.818], [4.798, -0.111, 21.609], [10.019, 1.632, 23.579], [10.05, -0.121, 21.623], [10.314, 6.836, 19.492], [7.557, 1.661, 18.278], [8.178, 1.6, 16.135], [3.243, 8.438, 13.251], [7.473, 8.577, 15.864], [7.353, 5.597, 15.697], [5.381, 1.935, 15.558], [9.516, 8.55, 11.956], [5.059, 3.396, 16.524], [10.186, 6.374, 13.132], [3.644, 5.826, 13.33], [3.943, 3.698, 17.848], [3.17, -0.082, 18.098], [2.547, 3.078, 13.883], [5.48, 7.403, 14.218], [3.093, 4.72, 14.548], [4.472, 9.581, 15.741], [8.977, 4.851, 13.688], [1.217, 3.269, 17.904], [5.863, 8.959, 15.066], [1.959, 1.411, 18.106], [0.585, 3.802, 16.313], [1.993, 4.772, 15.902], [6.984, 1.622, 14.808], [0.437, 0.543, 17.48], [2.938, 1.697, 16.478], [4.385, 0.584, 16.55], [1.992, 1.751, 15.024], [9.834, 0.918, 16.131], [5.056, 7.43, 11.576], [5.721, 0.542, 17.736], [5.965, 5.686, 14.611]]}, "run_times": ["melt and quench of 2 cells with the learned potential PET-MAD, 64 runs (174 atoms): 3,056 to 6,190 s each on 4 vCPUs (AMD EPYC).", "r²SCAN relaxation, 128 runs (174 atoms): 103 to 1,002 s each on 16 vCPUs (AMD EPYC, Intel Xeon).", "HSE06 single point, 4 runs (174 atoms): 357 to 930 s each on 16 vCPUs (AMD EPYC, Intel Xeon)."]}